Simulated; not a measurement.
{"formula": "Na3BO3", "space_group": "P2_1/c", "property": "lattice thermal conductivity", "of": {"temperature_K": 300}, "method": {"name": "the phonons' Boltzmann equation with three-phonon, four-phonon and isotope scattering, and wave-like tunnelling between branches, on forces from r²SCAN", "program": "The DFT code, phono3py 4.13 and FourPhonon 1.3, with our own scripts for the force constants", "known_error": "In our test of r²SCAN near 300 K on 7 crystals with such strongly damped phonons, it was typically a factor of 1.4 from the measured value, and mostly too low."}, "notes": ["The conductivity is a mean over directions, for the perfect lattice as it is at 0 K, whether or not that survives to this temperature.", "The force constants were fitted to the forces in 70 randomly displaced supercells, with Born charges found by perturbation theory with r²SCAN.", "The strongest bonds set the cubic forces' share, which says little of a loosely held atom.", "The carriers' medians are weighted by the heat that each mode carries, and that of the free path needn't be the product of the other two. These medians follow whichever modes still carry the heat, so more scattering can raise them.", "Branches are counted from the lowest at each wavevector.", "The phonons' mesh has 175 wavevectors, and a listed mode's share of the heat is that of all its equivalent wavevectors together. The modes nearest Γ also stand for the longer waves that the mesh misses, so their shares, and those of the lowest frequencies, depend on the mesh. The four-phonon rates are sampled at random, so the lifetime and share of a mode that is scattered mostly that way can be far off.", "Tunnelling between branches is in the conductivity, and is left out of the shares of the heat and of the medians.", "An element's sites are numbered in the order in which the structure lists them.", "Wavevectors q are in the reciprocal axes of the conventional cell.", "The remaining notes are on the crystal's structure and ground state.", "The gap in r²SCAN is typically 20 to 30% too narrow, by our tests."], "caution": "Some of these results are doubtful; see the notes after them.", "values": {"conductivity_W_per_m_K": 1.8, "conductivity_by_axis_W_per_m_K": {"a": 2.0, "b": 1.6, "c": 1.9}, "principal_conductivities_W_per_m_K": [1.6, 1.7, 2.0], "isotopically_pure_conductivity_W_per_m_K": 1.8, "conductivity_in_100_nm_grains_W_per_m_K": 1.7, "conductivity_by_axis_within_one_100_nm_grain_W_per_m_K": {"a": 1.9, "b": 1.5, "c": 1.7}, "frequency_below_which_heat_is_carried_in_100_nm_grains_cm-1": {"50%": 67, "90%": 219}, "percent_of_heat_by_the_lowest_three_branches_in_100_nm_grains": 57, "lattice_thermal_diffusivity_mm2_per_s": 0.7, "isochoric_heat_capacity_MJ_per_m3_K": 2.57, "heat_carriers": {"median_free_path_nm": 6.5, "median_speed_km_per_s": 2.8, "median_lifetime_ps": 2.5, "percent_of_heat_capacity_that_carries_half_the_heat": 0.77}, "frequency_below_which_heat_is_carried_cm-1": {"50%": 62, "90%": 210}, "percent_of_heat_by_frequency_cm-1": {"0 to 50": 37, "50 to 100": 31, "100 to 150": 12, "150 to 200": 9, "200 to 250": 6, "250 to 300": 2, "over 300": 3}, "percent_of_heat_by_branch": {"1": 24, "2": 23, "3": 15, "4": 2, "5": 3, "6": 2, "7 to 84": 30}, "modes_that_carry_the_most_heat": [{"branch": 3, "at": "q = (0, 0, 1/5)", "equivalent_wavevectors": 2, "frequency_cm-1": 46, "speed_km_per_s": 5.1, "lifetime_ps": 6.0, "percent_of_heat": 3.4}, {"branch": 1, "at": "q = (0, 1/5, 0)", "equivalent_wavevectors": 2, "frequency_cm-1": 28, "speed_km_per_s": 2.9, "lifetime_ps": 16, "percent_of_heat": 3.3}, {"branch": 1, "at": "q = (1/7, 0, −1/5)", "equivalent_wavevectors": 2, "frequency_cm-1": 25, "speed_km_per_s": 2.8, "lifetime_ps": 17, "percent_of_heat": 3.1}, {"branch": 2, "at": "q = (1/7, 0, 0)", "equivalent_wavevectors": 2, "frequency_cm-1": 35, "speed_km_per_s": 3.5, "lifetime_ps": 11, "percent_of_heat": 2.9}, {"branch": 2, "at": "q = (0, 1/5, 0)", "equivalent_wavevectors": 2, "frequency_cm-1": 30, "speed_km_per_s": 3.1, "lifetime_ps": 12, "percent_of_heat": 2.9}, {"branch": 3, "at": "q = (1/7, 0, 0)", "equivalent_wavevectors": 2, "frequency_cm-1": 63, "speed_km_per_s": 6.1, "lifetime_ps": 3.4, "percent_of_heat": 2.8}, {"branch": 3, "at": "q = (1/7, 0, −1/5)", "equivalent_wavevectors": 2, "frequency_cm-1": 62, "speed_km_per_s": 6.6, "lifetime_ps": 2.8, "percent_of_heat": 2.8}, {"branch": 2, "at": "q = (0, 0, 1/5)", "equivalent_wavevectors": 2, "frequency_cm-1": 28, "speed_km_per_s": 3.4, "lifetime_ps": 10, "percent_of_heat": 2.6}], "heat_capacity_weighted_anharmonic_linewidth_percent_of_frequency": 4.1, "cubic_forces_at_classical_thermal_displacements_percent_of_harmonic": 16, "four_phonon_percent_of_heat_carrying_phonons_scattering": 21, "tunnelling_percent_of_conductivity": 38}, "structure": {"cell": {"a": 5.661, "b": 7.408, "c": 9.535, "beta": 123.45}, "sites": [["Na", "4e", 0.0471, 0.1503, 0.4292], ["Na", "4e", 0.2073, 0.5266, 0.4543], ["Na", "4e", 0.4019, 0.2197, 0.2763], ["B", "4e", 0.2795, 0.6608, 0.8461], ["O", "4e", 0.0589, 0.6484, 0.8702], ["O", "4e", 0.2521, 0.5828, 0.7058], ["O", "4e", 0.4853, 0.2331, 0.0473]], "relaxed_in": "r²SCAN", "starting_structure": "a measured one from the Crystallography Open Database"}, "ground_state": {"method": "r²SCAN", "program": "dft", "energy_above_hull_meV_per_atom": 0, "magnetic_order": "none"}, "notes_on_the_results": {"notes": ["The direction of the lowest principal value lies along b.", "The conductivity would be 18% higher without four-phonon scattering, and unchanged in the relaxation-time approximation.", "Our own correction for the longest sound waves, which phono3py's mesh samples poorly, gives 11% of the conductivity.", "The grains' walls are taken to scatter every phonon. The conductivity in grains includes 0.69 W/(m K) of tunnelling, which was calculated again with the walls' scattering added to the modes' widths. The values by axis within one grain include tunnelling.", "Tunnelling isn't calculated again for the mean values without four-phonon scattering and with one isotope of each element, but is held at 0.69 W/(m K).", "By the fitted force constants, the lowest optical mode at Γ is 68 cm⁻¹, with 48% of its kinetic energy on Na (22% on Na1 and 20% on Na2) and 46% on O (28% on O1 and 14% on O2); and the lowest mode of the waves that double the cell, at q = (0, 1/2, 0), is 58 cm⁻¹, moving the atoms mostly along c, with 53% of its kinetic energy on Na (26% on Na1 and 16% on Na3) and 40% on O (19% on O1 and 15% on O2). A mode can be low because its atoms are heavy, so these shares needn't show which atom is held most loosely.", "At 300 K its phonons are strongly damped. Heat then also shifts their frequencies, which is left out, and can change the value by a third or more.", "A separate calculation of its harmonic spectrum, by frozen waves, found no imaginary mode at its own wavevectors."]}, "run_times": {"this_property": ["Drawing of randomly displaced supercells: 3 s on 4 vCPUs (AMD EPYC).", "r²SCAN single point, 74 runs: from 7 s (84 atoms, 4 k-points) to 31 s (140 atoms, 2×2×2 k-mesh) on 16 vCPUs, summing to 17 min.", "r²SCAN DFPT permittivity and Born charges with their ground state (28 atoms, 36 k-points, further k-points of its own for the field's response): 28 s on 16 vCPUs (Intel Xeon).", "phono3py and FourPhonon, phonon Boltzmann transport with three-phonon scattering and randomly sampled four-phonon processes, after a fit of force constants to given forces (28 atoms, 175 three-phonon q-points): 6.1 min on 16 vCPUs (AMD EPYC).", "Together these used 6.3 vCPU-hours."]}}